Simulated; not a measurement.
{"formula": "CdPd2(PO4)2", "space_group": "Fddd", "property": "electric field gradients and quadrupole couplings", "method": {"name": "r²SCAN", "program": "dft", "known_error": "In our tests on 74 crystals, 83 quadrupole couplings of various elements lay typically 10% from the measured ones, and within 25% four times in five, though small ones can be far off."}, "notes": ["The gradients are for atoms at rest. Vzz is the tensor's principal value of largest size. A coupling is the size of eQVzz/h, for the isotope's tabulated quadrupole moment Q (Stone, IAEA, INDC(NDS)-0833, 2021). A site's number counts its element's sites in the structure's order.", "The remaining notes are on the crystal's structure and ground state.", "The gap of an oxide of Zn, Cd, In or tetravalent Sn in r²SCAN is often half the real one."], "caution": "Some of these results are doubtful; see the notes after them.", "values": {"sites": {"Cd": {"Vzz_1e21_V_per_m2": 7.01, "asymmetry": 0.67}, "Pd": {"Vzz_1e21_V_per_m2": null}, "P": {"Vzz_1e21_V_per_m2": 0.98, "asymmetry": 0.24}, "O1": {"Vzz_1e21_V_per_m2": 10.1, "asymmetry": 0.54, "Vzz_axis": "at 21° to its shortest bond (to P)", "isotope": "17O", "quadrupole_coupling_size_MHz": 6.27, "highest_NQR_line_MHz": 1.79}, "O2": {"Vzz_1e21_V_per_m2": -10.1, "asymmetry": 0.88, "Vzz_axis": "at 87° to its shortest bond (to P)", "isotope": "17O", "quadrupole_coupling_size_MHz": 6.24, "highest_NQR_line_MHz": 1.68}}}, "structure": {"origin_choice": 2, "cell": {"a": 6.956, "b": 11.494, "c": 15.643}, "sites": [["Cd", "8a", 0.125, 0.125, 0.125], ["Pd", "16d", 0.5, 0.5, 0.5], ["P", "16g", 0.125, 0.125, 0.329], ["O", "32h", 0.0514, 0.3754, 0.2305], ["O", "32h", 0.1162, 0.0145, 0.8646]], "relaxed_in": "r²SCAN", "starting_structure": "a guess, made by putting other elements into another crystal's structure, and relaxing or resizing it with learned potentials"}, "ground_state": {"method": "r²SCAN", "program": "dft", "energy_above_hull_meV_per_atom": 0, "magnetic_order": "none"}, "notes_on_the_results": {"notes": ["In 10²¹ V/m², Vzz comes out as −25.5 (asymmetry 0.12) at Pd. That isn't given as a value, since it's what is left of large parts that cancel, on which our codes have disagreed.", "By Löwdin's projections, O1's p orbital along the axis of Vzz holds 1.53 electrons, and the two across it 1.78 each on average; O2's p orbital along the axis of Vzz holds 1.85 electrons, and the two across it 1.63 each on average. These counts move charge from anions to cations, so they compare only between sites with like neighbours, and to about 0.03 electron. In our tests such counts followed large changes of a gradient, but not always those of about 10%.", "Where the asymmetry is near 1, Vzz's sign and axis say little."]}, "run_times": {"this_property": ["r²SCAN single point with electric field gradients (26 atoms, 135 k-points): 8 s on 16 vCPUs (Intel Xeon).", "r²SCAN single point (26 atoms, 135 k-points): 14 s on 16 vCPUs (Intel Xeon).", "Together these used 5.9 vCPU-minutes."]}}